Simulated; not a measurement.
{"formula": "AgHgF3", "space_group": "R3c", "property": "electric field gradients and quadrupole couplings", "method": {"name": "r²SCAN", "program": "dft", "known_error": "These runs use's own PAW data, which differ from the ground state's."}, "notes": ["The gradients are for atoms at rest. Vzz is the tensor's principal value of largest size. A coupling is the size of eQVzz/h, for the isotope's tabulated quadrupole moment Q (Stone, IAEA, INDC(NDS)-0833, 2021).", "Spin–orbit coupling is left out, which can move the gradients at and beside Hg. In our tests it moved some heavy elements' by next to nothing, and Bi's in Bi₂Se₃ by over half.", "We haven't compared a gradient at Hg with measurement, so the known error doesn't cover it.", "The remaining notes are on the crystal's structure and ground state.", "The ground state's two gaps alone don't show whether spin–orbit coupling has inverted the bands.", "r²SCAN puts Cu's and Ag's filled d levels too high, so such a compound's gap is typically 1 to 2 eV too narrow, and can close.", "With spin–orbit coupling a gap in r²SCAN is usually too narrow, unless the bands are inverted, so it needn't be nearer the real one than the gap without."], "caution": "The crystal's structure or ground state is in some doubt; see the notes after the results.", "values": {"sites": {"Ag": {"Vzz_1e21_V_per_m2": 11.4, "asymmetry": 0.0}, "Hg": {"Vzz_1e21_V_per_m2": 15.1, "asymmetry": 0.0, "Vzz_axis": "along c", "isotope": "201Hg", "quadrupole_coupling_size_MHz": 142, "highest_NQR_line_MHz": 70.8}, "F": {"Vzz_1e21_V_per_m2": 6.12, "asymmetry": 0.78}}}, "structure": {"cell": {"a": 6.272, "c": 12.811}, "sites": [["Ag", "6a", 0, 0, 0], ["Hg", "6a", 0, 0, 0.2695], ["F", "18b", 0.0557, 0.3738, 0.3126]], "relaxed_in": "r²SCAN", "starting_structure": "a calculated one, made by putting other elements into a structure from the Materials Project or the Crystallography Open Database and relaxing it with the learned potential PET-OMat"}, "ground_state": {"method": "r²SCAN", "program": "dft", "energy_above_hull_meV_per_atom": 36, "magnetic_order": "none"}, "notes_on_the_results": {"notes": ["The remaining notes are on the crystal's structure and ground state.", "The crystal's relaxation moved far from the starting structure."]}, "run_times": {"this_property": ["r²SCAN single point with electric field gradients (10 atoms, 7×7×7 k-mesh): 24 s on 4 vCPUs (Intel Xeon)."]}}